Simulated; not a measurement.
{"formula": "La6Si2ON", "space_group": "Fm-3m", "property": "relaxed structure and formation energy", "method": {"name": "r²SCAN", "program": "dft", "known_error": "On compounds other than oxides and halides in our tests, it missed measured formation enthalpies by 0.06 eV per atom and volumes by 1.6% on average. Its competing phases and elements may have used any of our builds. Put on one zero, their energies agreed within 0.13 meV per atom in nine of ten, but about one magnetic run in fifty ended in another state."}, "notes": ["A learned potential took the relaxation's first steps, and DFT finished it. No distortion of lower symmetry was looked for, except any that an order of spins or orbitals brings, so the crystal may be unstable against one.", "The hull is built from a list of measured and predicted phases of these elements, in the same method. Most of those were relaxed by a learned potential and then loosely by DFT, which in a few left the potential's cell as it was.", "The states at the Fermi level are averaged over about 0.1 eV.", "Our list of phases has no other structure of this formula, so none was compared."], "structure": {"cell": {"a": 9.969}, "sites": [["La", "24e", 0.2516, 0, 0], ["Si", "8c", 0.25, 0.25, 0.25], ["O", "4a", 0, 0, 0], ["N", "4b", 0.5, 0.5, 0.5]], "relaxed_in": "r²SCAN", "before_relaxation": {"source": "a calculated one from the Alexandria database", "space_group": "Fm-3m", "cell": {"a": 9.969}, "sites": [["La", "24e", 0.2517, 0, 0], ["Si", "8c", 0.25, 0.25, 0.25], ["O", "4a", 0, 0, 0], ["N", "4b", 0.5, 0.5, 0.5]]}}, "values": {"formation_energy_eV_per_atom": -1.226, "energy_above_hull_meV_per_atom": 85, "cohesive_energy_eV_per_atom": 5.28, "band_gap_eV": 0.0, "states_at_fermi_level_per_eV_per_atom": 0.71, "unenhanced_sommerfeld_coefficient_mJ_per_K2_per_mol_of_atoms": 1.68, "density_g_per_cm3": 6.17, "volume_Å3_per_atom": 24.77, "magnetic_order": "none", "dimensions_of_bonding": 3, "is_polar": false, "nearest_neighbours_Å": {"La–N": 2.48, "La–O": 2.51, "La–Si": 3.52}, "neighbours": {"La": "1 N at 2.48 Å, 1 O at 2.51 Å (N–La–O 180°), 8 La (4 at 3.50 and 4 at 3.55 Å) and 4 Si at 3.52 Å", "Si": "12 La at 3.52 Å [cuboctahedron]", "O": "6 La at 2.51 Å [OLa₆ octahedron]", "N": "6 La at 2.48 Å [NLa₆ octahedron]"}, "lowest_mixture_of_other_formulas": [{"formula": "La5Si3", "space_group": "I4/mcm", "share_of_atoms": 0.533, "formation_energy_eV_per_atom": -0.676, "structure_is_from": "the Materials Project"}, {"formula": "La2ON", "space_group": "R-3m", "share_of_atoms": 0.4, "formation_energy_eV_per_atom": -2.375, "structure_is_from": "Alexandria"}, {"formula": "La", "share_of_atoms": 0.067}], "energy_above_that_mixture_meV_per_atom": 85}, "notes_on_the_results": {"notes": ["The formation energy is relative to double hcp La, diamond Si, O₂ molecules and N₂ molecules.", "No lower state came from starting with parallel or opposed spins."]}, "run_times": {"relaxation_and_ground_state": ["The learned potential PET-MAD, first guess at the structure, which DFT may not use (10 atoms): 10 s on 4 vCPUs (Intel Xeon).", "r²SCAN single point, 10 runs: from 4 s (10 atoms, 5×5×5 k-mesh, light settings) to 28 s (20 atoms, 64 k-points, spin-polarised, light settings) on 4 vCPUs, summing to 2.3 min.", "r²SCAN single point, 2 runs (20 atoms, 64 k-points, spin-polarised, light settings): 6 to 10 s each on 16 vCPUs (AMD EPYC).", "r²SCAN relaxation (10 atoms, 6×6×6 k-mesh, 4 steps): 14 s on 4 vCPUs (Intel Xeon).", "r²SCAN single point with band energies (10 atoms, 6×6×6 k-mesh, bands at 45 k-points): 19 s on 4 vCPUs (Intel Xeon).", "Together these used 16 vCPU-minutes."]}}